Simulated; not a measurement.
{"formula": "HfZr2Pd2", "space_group": "P4/mbm", "property": "electric field gradients and quadrupole couplings", "method": {"name": "r²SCAN", "program": "our DFT code", "known_error": "In our tests on 74 crystals, 83 quadrupole couplings of various elements lay typically 10% from the measured ones, and within 25% four times in five, though small ones can be far off."}, "notes": ["The gradients are for atoms at rest. Vzz is the tensor's principal value of largest size. A coupling is the size of eQVzz/h, for the isotope's tabulated quadrupole moment Q (Stone, IAEA, INDC(NDS)-0833, 2021).", "Spin–orbit coupling is left out, which can move the gradients at and beside Hf. In our tests it moved some heavy elements' by next to nothing, and Bi's in Bi₂Se₃ by over half.", "The gradient at Pd is what is left of large parts that cancel. In our repeats of gradients over 0.3 × 10²¹ V/m² that passed our other checks, our DFT code's and VASP's sizes differed by over a quarter at 3 of 36 sites of Pd and 12 of 55 of Pt."], "caution": "Some of these results are doubtful; see the notes after them.", "structure": {"cell": {"a": 7.652, "c": 3.35}, "sites": [["Hf", "2a", 0, 0, 0], ["Zr", "4h", 0.1718, 0.6718, 0.5], ["Pd", "4g", 0.3724, 0.8724, 0]], "relaxed_in": "r²SCAN", "starting_structure": "a calculated one from the Alexandria database"}, "values": {"sites": {"Hf": {"Vzz_1e21_V_per_m2": 8.7, "asymmetry": 0.0, "Vzz_axis": "along c (towards a neighbouring Hf)", "isotope": "177Hf", "quadrupole_coupling_size_MHz": 709, "highest_NQR_line_MHz": 152}, "Zr": {"Vzz_1e21_V_per_m2": 1.69, "asymmetry": 0.2, "isotope": "91Zr", "quadrupole_coupling_size_MHz": 7.21, "highest_NQR_line_MHz": 2.14}, "Pd": {"Vzz_1e21_V_per_m2": 13.6, "asymmetry": 0.06, "isotope": "105Pd", "quadrupole_coupling_size_MHz": 217, "highest_NQR_line_MHz": 65.0}}}, "ground_state": {"method": "r²SCAN", "program": "our DFT code", "energy_above_hull_meV_per_atom": 68, "magnetic_order": "none"}, "notes_on_the_results": {"notes": ["At Zr and Pd, a coarser mesh of k-points may change the gradient by up to a quarter, or by 0.04 × 10²¹ V/m² where it is small."]}, "run_times": {"this_property": ["Our DFT code, r²SCAN single point with electric field gradients, 2 runs (10 atoms): 20 s (980 k-points) and 42 s (2,106 k-points) on 16 vCPUs (Intel Xeon)."]}}